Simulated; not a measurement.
{"formula": "Sc3FeAl3Sn2", "space_group": "P-62m", "property": "electric field gradients and quadrupole couplings", "method": {"name": "r²SCAN", "program": "dft", "known_error": "In our tests on 74 crystals, none a known magnet or with a U, 83 quadrupole couplings lay typically 10% from the measured ones, but small ones can be far off, and in four salts with nearly degenerate d orbitals Fe's Mössbauer splittings were mostly 1.6 to 3 times too large."}, "notes": ["The gradients are for atoms at rest. Vzz is the tensor's principal value of largest size. A coupling is the size of eQVzz/h, for the isotope's tabulated quadrupole moment Q (Stone, IAEA, INDC(NDS)-0833, 2021).", "Spin–orbit coupling is left out, which can move the gradients at and beside Sn. In our tests it moved some heavy elements' by next to nothing, and Bi's in Bi₂Se₃ by over half.", "The gradients are those of the magnetic state, whose order, uneven filling of the orbitals or slight distortion can give a site a gradient or an asymmetry that the structure's symmetry forbids. Where it makes a site's atoms differ, the largest is given. An NQR line leaves out the hyperfine field of that order, which would split it.", "The remaining notes are on the crystal's structure and ground state.", "r²SCAN puts the magnetic metals Cr, Fe and Co too low in energy beside many of their compounds, so one that has been made can seem unstable, most of all where that element is among its competing phases.", "r²SCAN can give a metal moments that are too large, or that the real one lacks, and can choose the wrong order."], "caution": "Some of these results are doubtful; see the notes after them.", "structure": {"cell": {"a": 6.991, "c": 4.092}, "sites": [["Sc", "3f", 0.3812, 0, 0], ["Fe", "1a", 0, 0, 0], ["Al", "3g", 0.7799, 0, 0.5], ["Sn", "2d", "1/3", "2/3", 0.5]], "relaxed_in": "r²SCAN", "starting_structure": "a calculated one from the Alexandria database"}, "values": {"sites": {"Sc": {"Vzz_1e21_V_per_m2": -1.19, "asymmetry": 0.61, "isotope": "45Sc", "quadrupole_coupling_size_MHz": 6.35, "highest_NQR_line_MHz": 1.31}, "Fe": {"Vzz_1e21_V_per_m2": -0.56, "asymmetry": 0.14}, "Al": {"Vzz_1e21_V_per_m2": -2.75, "asymmetry": 0.04, "Vzz_axis": "along c", "isotope": "27Al", "quadrupole_coupling_size_MHz": 9.75, "highest_NQR_line_MHz": 2.92}, "Sn": {"Vzz_1e21_V_per_m2": -8.15, "asymmetry": 0.0}}}, "ground_state": {"method": "r²SCAN", "program": "dft", "energy_above_hull_meV_per_atom": 48, "magnetic_order": "antiferromagnetic"}, "notes_on_the_results": {"notes": ["By Löwdin's projections, Al's p orbital along the axis of Vzz holds 0.99 electrons, and the two across it 0.72 each on average. These counts move charge from anions to cations, so they compare only between sites with like neighbours, and to about 0.03 electron. In our tests such counts followed large changes of a gradient, but not always those of about 10%.", "At Sc, Fe and Sn, a coarser mesh of k-points may change the gradient by up to a quarter, or by 0.04 × 10²¹ V/m² where it is small."]}, "run_times": {"this_property": ["r²SCAN single point with electric field gradients, 2 runs (18 atoms, spin-polarised): 73 s (256 k-points) and 1.8 min (576 k-points) on 16 vCPUs (AMD EPYC).", "r²SCAN single point (18 atoms, 256 k-points, spin-polarised): 93 s on 16 vCPUs (AMD EPYC).", "Together these used 73 vCPU-minutes."]}}